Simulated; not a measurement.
{"formula": "BaTiO3", "space_group": "C222_1", "property": "point defect", "of": {"defect": "F on O's site", "site": ["O", "4b", 0, 0.5208, 0.25]}, "method": {"name": "r²SCAN supercell at one k-point, searched from several starting structures in PBEsol, relaxed in VASP, given its energies by single points in our DFT code, corrected for its size, and set against HSE06's band edges", "program": "VASP 6.6.1 for the supercells' structures, with our DFT code for their energies, our DFT code for the band edges and the permittivity, and pydefect 0.10.1 for the correction", "known_error": "Twenty donors' levels were 0.15 eV from measured ones on average, but the seven deeper than 0.1 eV were 0.4 off and the worst 1.4; formation energies were 0.5 eV off for Schottky and Frenkel pairs, nearly all in halides, and a like calculation of neutral oxygen vacancies was 0.8 eV off. All those tests but the oxygen vacancies' had VASP's energies for the supercells, and not our DFT code's. The cells weren't relaxed again in our DFT code, which would usually change the energies only slightly."}, "notes": ["Only the nearest neighbours are listed, so longer bonds may be left out. In such a compound of Ti, HSE06's gap may be too wide as well as too narrow, and the levels' depths err with it. The edges' error also passes into the formation energies of charged states, and of those with a shallow or localised carrier.", "The remaining notes are on the crystal's structure and ground state.", "The crystal lies 6 meV per atom above another structure of this formula, a measured one (COD 9016624) in space group R3m.", "A real form can lie above another if it is made at high pressure or temperature. DFT can also misrank two forms, as r²SCAN puts rutile above anatase, and hcp Co above bcc.", "The gap in r²SCAN is typically 20 to 30% too narrow, by our tests."], "caution": "Some of these results are doubtful; see the notes after them.", "values": {"host_band_gap_eV": 3.6, "stable_charges": [1, 0], "further_charges_may_be_stable": true, "transition_levels": [{"charges": "+1/0", "above_valence_band_eV": null, "below_conduction_band_eV": null}], "formation_energy_with_fermi_level_at_valence_band_top_eV": {"+1": -3.68, "0": null}, "formation_energy_with_fermi_level_in_mid_gap_eV": -1.88, "growth_for_these_energies": {"favours_the_defect": "most", "chemical_potentials_from_elements_at_0_K_eV": {"F": -5.42, "O": -4.84}, "in_equilibrium_with": ["solid BaF₂ from the Materials Project", "solid TiO from the Materials Project"]}, "unpaired_electrons": {"+1": 0, "0": 1}}, "structure": {"cell": {"a": 5.764, "b": 9.914, "c": 13.987}, "sites": [["Ba", "4b", 0, 0.0009, 0.25], ["Ba", "8c", 0.0146, 0.3343, 0.0966], ["Ti", "4a", 0.0271, 0, 0], ["Ti", "8c", 0.0237, 0.3314, 0.8461], ["O", "4b", 0, 0.5208, 0.25], ["O", "8c", 0.0004, 0.1644, 0.9196], ["O", "8c", 0.2244, 0.2557, 0.7532], ["O", "8c", 0.2473, 0.0822, 0.0806], ["O", "8c", 0.2489, 0.0844, 0.4191]], "relaxed_in": "r²SCAN", "starting_structure": "a calculated one from the Materials Project"}, "ground_state": {"method": "r²SCAN", "program": "our DFT code", "energy_above_hull_meV_per_atom": 6, "magnetic_order": "none"}, "notes_on_the_results": {"notes": ["Charges from +1 to −1 were calculated, in a supercell of 90 atoms whose images lie 9.9 Å apart. There, at one mean-value k-point, away from Γ, VASP relaxed ten defect structures with PBEsol, and then, with r²SCAN, the best at each charge that the defect held. A relaxation stops, often at its first step in the second functional, once it is predicted to gain under 4 meV more in the first or 8 meV in the second, and that gain is counted. One that runs out of steps may have up to 50 meV left. The size correction (after Kumagai and Oba) uses a static permittivity taken as 29 to over 200 by axis. In our DFT code's perturbation theory with r²SCAN a polar vibration is too near zero in frequency to fix the permittivity, and that vibration is taken as real and very soft. Of three sites it is on the one that is lowest at a charge of +1, by 0.37 and 0.38 eV in PBEsol. Its other charges were started only there, and on another site its levels may differ. Of the five sites that O has, only three were calculated.", "Aligned by the mean electrostatic potential, HSE06's valence-band top lies 0.72 eV below r²SCAN's, and its conduction-band bottom 0.42 eV above r²SCAN's, whose gap is 2.47 eV with the supercell's settings. Unless it is said below, a deep level stays put while those edges move, so its depth changes by that edge's shift.", "The formation energies and levels are from single points in our DFT code with r²SCAN, at the same k-point, on the structures that VASP relaxed: the perfect cell's and the defect's at a charge of +1, and also as the trapped electron distorts it. The elements' energies are our DFT code's too, as the chemical potentials are. The structures, the spins and the orbitals that decide which states count are VASP's. So are r²SCAN's own gap and band edges above.", "It isn't known whether the defect can turn negative.", "At a charge of +1, it has 2 Ti at 2.27 Å, 2 O at 2.61 Å and 4 Ba at 2.74 to 2.91 Å, where O had 2 Ti at 1.99 Å, 2 O at 2.57 Å and 4 Ba at 2.83 to 2.89 Å. At a charge of 0 the defect has the localised electron. 30% of its orbital is on one Ti, with 51% in all on six more Ti, up to 5.7 Å away. The first Ti's 6 bonds to O, of 1.90 to 2.08 Å, change by between −0.04 and +0.09 Å.", "At a charge of −1 the extra electrons spread widely from each of the search's usual starting structures that settled in PBEsol, whose conduction band lies too low. So three distorted starting structures were relaxed again at a k-point where that band lies 0.20 eV higher. None gave a settled structure with those electrons localised in the gap. A DX centre isn't ruled out.", "These further numbers aren't settled. The distortion that traps the electron costs 0.41 eV, so that its light would peak at 3.05 eV.", "At a charge of 0 the electron is loosely trapped. In our tests such ones came out up to 1.1 eV deeper than in HSE06, so that charge's energy and levels aren't settled.", "These numbers aren't settled, and are only for information. With the Fermi level at the valence-band top, the formation energy came out at −0.22 eV at a charge of 0. A localised carrier's energy is from an orbital of the distorted cell without it, and moves with its band edge from r²SCAN to HSE06. Counted from the valence-band top, the runs put the level (+1/0) at 3.46 eV.", "F₂ and O₂ are taken as no richer than at 1000 K and 1 bar, and all else is at 0 K. The supercell's shape and volume were held, and the strain around this F reaches its images, so the formation energies may be too high or too low."]}, "run_times": {"this_property": ["Our DFT code, r²SCAN single point (30 atoms, 24 k-points): 22 s on 4 vCPUs (AMD EPYC).", "Our DFT code, HSE06 single point (30 atoms, 32 k-points): 3.1 min on 16 vCPUs (AMD EPYC).", "Our DFT code, r²SCAN single point with band energies (30 atoms, 75 k-points, bands at 4 k-points): 14 s on 16 vCPUs (AMD EPYC).", "Our DFT code, r²SCAN DFPT Γ-point phonons, permittivity and Born charges with their ground state (30 atoms, 48 k-points, further k-points of its own for the field's response): 2.5 min on 16 vCPUs (AMD EPYC).", "Our DFT code, r²SCAN DFPT Γ-point phonons with their ground state (30 atoms, 192 k-points): 8.7 min on 16 vCPUs (AMD EPYC).", "pydefect, finite-size charge corrections, 13 runs: 3 to 5 s each on 4 vCPUs, summing to 42 s.", "Our DFT code, r²SCAN single point, 3 runs (90 atoms, 1 k-point): from 22 s (charged cell) to 46 s on 4 vCPUs (Intel Xeon), summing to 1.8 min.", "Our DFT code, r²SCAN single point with band energies (30 atoms, 75 k-points, bands at 13 k-points): 40 s on 4 vCPUs (Intel Xeon).", "Its runs, timed or not, include those on the perfect crystal, and any on an element, but not those behind its hull of competing phases."]}}